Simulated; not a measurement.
{"formula": "CaLa3Pt3", "space_group": "R-3", "property": "optical response and colour of a metal", "method": {"name": "r²SCAN", "program": "dft", "known_error": "In our tests on 21 metals, its reflectance near 633 nm missed the measured one by 4 percentage points in the median, but by 19 to 28 in copper, TiN and AuAl₂, and in an earlier test by 38 in VN."}, "notes": ["The spectrum is that of independent particles, without local fields or spin–orbit coupling. The free electrons' damping isn't calculated, but taken as 0.1 eV. The transitions between bands are smeared by 0.1 eV, and their lifetimes, which would smooth peaks and dips, are left out.", "A reflectance is a flat surface's at normal incidence, and the colour is that of its mirror reflection in daylight. They and ε are means over polarisations. The film is free-standing and has that mean ε, and the sunlight is AM1.5G. The sphere is far smaller than the wavelength, and a value for a range is a mean over photon energy. The dip is the lowest clear local minimum from 390 to 750 nm, and its place is only rough.", "r²SCAN misplaces the f levels of La, so the transitions from or to them are unreliable.", "The lowest plasmon is taken as the first energy at which ε₁ rises through zero with an ε₂ under 2, or under 5 if that zero is sharp. The strongest peak of energy loss can lie far higher. Over 8 eV ε₁ often grazes zero, so the plasmon can be many eV wide, and another zero could have counted. Its energy hasn't been tested against measurement."], "values": {"unscreened_plasma_energy_of_free_electrons_eV": 2.01, "polarisation_of_plasmon_and_onset": "none, as they are those of the mean ε", "lowest_plasmon_eV": 11.2, "interband_onset_eV": null, "reflectance_percent": {"450 nm": 37, "550 nm": 35, "633 nm": 48, "650 nm": 49}, "permittivity_at_633_nm": {"ε1": -2.6, "ε2": 10}, "dip_in_reflectance": {"wavelength_nm": 520, "reflectance_percent": 28}, "interband_ε2": {"0.5 eV": 69, "0.75 eV": 45, "1 eV": 31, "1.25 eV": 23, "1.5 eV": 15, "2 eV": 9.8, "3 eV": 8.9, "5 eV": 7.4}, "plasmonic_quality_−ε1/ε2_at_633_nm": 0.25, "colour_CIELAB": {"L*": 67, "a*": 15, "b*": 3, "C*": 15}, "sunlight_absorbed_by_an_opaque_piece_percent": 48, "daylight_through_a_10_nm_film_percent": 50, "width_of_hyperbolic_range_eV": 0.0, "absorption_of_a_small_sphere_in_water_um2_per_um3": {"400 to 700 nm": 21, "700 to 1350 nm": 8.0}, "mean_interband_ε2_from_800_to_2500_nm": 34}, "structure": {"cell": {"a": 8.94, "c": 17.35}, "sites": [["Ca", "6c", 0, 0, 0.1741], ["La", "18f", 0.0172, 0.2882, 0.5979], ["Pt", "18f", 0.0085, 0.3779, 0.432]], "relaxed_in": "r²SCAN", "starting_structure": "a calculated one from the Alexandria database"}, "ground_state": {"method": "r²SCAN", "program": "dft", "energy_above_hull_meV_per_atom": 41, "magnetic_order": "none"}, "notes_on_the_results": {"notes": ["The free electrons' plasma energy is 2.01 eV (2.0 across c and 2.1 along c). The mean ε₁ first rises through zero at 2.24 eV, but with an ε₂ of 6.6 that is too damped to count as a plasmon. The lowest zero that is sharp, or has little loss, is the plasmon at 11.20 eV.", "Up to 8 eV, the mean ε₂ of the transitions between bands has a local peak of 11 at 3.7 eV. It is already over 1 at 0.3 eV, the lowest energy that is looked at, so no onset is given. A clear window, in which it stays under 1 just above the plasmon, is looked for only where the plasmon lies under 5 eV.", "At 633 nm, depending on the polarisation, it reflects 47% across c and 52% along c, a contrast of 5 points.", "Between 0.5 and 5 eV, a small sphere of it in water absorbs with its most prominent peak at 2.21 eV, where its cross-section for each volume is 29 μm² per μm³ and ε is −0.79 + 6.5i for the polarisation that absorbs most. By 5 eV that cross-section has risen further, to 60. The sphere's plasmon needs ε₁ near −3.5 and a small ε₂.", "From 3.60 eV to 4.12 eV, ε₁ is negative for one polarisation and positive for another, and that is the widest of several such stretches. But to count as hyperbolic it has to be larger in size than ε₂ in both, and no such range is 0.05 eV wide. Within that stretch it comes nearest at 3.84 eV, where ε is 2.6 + 11i across c and −2.4 + 12i along c."]}, "run_times": {"this_property": ["r²SCAN single point with independent-particle optics (14 atoms, 162 k-points, 319 bands, k·p interpolation between the k-points): 91 s on 16 vCPUs (Intel Xeon)."]}}